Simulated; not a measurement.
{"step": "CF3C(O)2CHC(O)CF(O)O* → CF3C(O)2CHC(O)CFO* + O*", "face": "Cu(111)", "about": "Part of a network of reactions for the thermal atomic layer deposition of Cu on itself. The slab was cut from the crystal at rev-vdW-DF2's lattice (a = 3.608 Å), and is 6.2 Å thick, with its lowest 50% of atoms held. In rev-vdW-DF2's tests of this slab with Cl, CO and an adatom, a finer k-mesh than the energies' moved an energy of adsorption by up to 0.02 eV (1.4%), a wider cell (where the site was the same) by 0.03 eV (2.2%), and more held layers by 0.04 eV (3.0%), where the percentages are of those energies' mean size.", "method": "Plane-wave PAW DFT in our DFT code. rev-vdW-DF2 made the structures and vibrations, from starts that learned potentials proposed, and r²SCAN+rVV10, optB88-vdW and RPBE are single points on those structures. optB88-vdW is close kin to rev-vdW-DF2, so their agreement shows little, and RPBE has no dispersion, so it binds large fragments too weakly. A star marks what is adsorbed. Each fragment is alone in its cell on a clean face, where a film that grows is crowded and rough. Energies are electronic, with no zero-point energy unless they say so. The slab is Cu100, with its lowest 50 atoms held, in a cell of 1.41 nm² by 25 Å, with a dipole correction. Its k-mesh is 2×2 shifted for structures and 3×3 shifted for energies, which are extrapolated from a Gaussian smearing of 0.2 eV. Each energy had a search for lower electronic states. rev-vdW-DF2's also tested for a magnet, and the other methods have spin only where it found one. Wavenumbers are with the slab held still, so by the reduced mass the stretch of a bond to one of its atoms is too low, by up to about half where that atom is much the lighter. Reactants and products are each at their lowest found, and apart, from runs that aren't among those timed here. Atoms count as bonded within 1.22 times the sum of their covalent radii plus 0.1 Å, and hollows of different stacking aren't told apart.", "search": "The learned potential PET-MAD began 18 scans and 40 guesses with the bonds half made, and refined the lowest, which it also tried at 24 other places. Another learned potential climbed from 32 copies of the lowest tops. DFT tried 4 of the lowest paths, and a lower one may exist. Moves between sites and conformers are taken to be faster than the step. One calculator jumped between all these structures, which is the likely cause of any warning on its trajectory's energy.", "known_errors": ["Against 15 barriers of small molecules on Ru, Rh, Ir and NiAl, derived from measurements (three are those of functionals that match molecular beams, one of them RPBE), the mean absolute error was 0.41 eV (46% of the mean size) in rev-vdW-DF2, 0.50 (55%) in r²SCAN+rVV10, 0.35 (39%) in optB88-vdW and 0.16 (18%) in RPBE. On average rev-vdW-DF2 put the 7 from the gas 0.56 eV (77%) too low, the 5 splittings on the surface 0.29 eV (31%) too low and the 3 recombinations 0.28 eV (22%) too high. In rev-vdW-DF2, 29 differences between them of over 0.2 eV (0.87 on average) were 58% off, and 86% had the right sign. So rev-vdW-DF2 missed our pass mark (0.2 eV and 25%, with differences under 50% off and 85% right in sign). RPBE met it. Trends between faces are barely tested. No measured case had a halogen, a precursor or a large ligand, or was on Mo or a silicide.", "A random 162 steps were searched again on PET-MAD alone, about three times as hard and from another seed. In rev-vdW-DF2 its top was over 0.1 eV lower (about 14% of a typical barrier) in 24, and that much higher in 11. Only 10 of the lower ones were converged saddles that lead to the products, and those were at most 0.5 eV lower.", "As a test of the program alone, VASP made r²SCAN+rVV10 single points on the same structures for 1099 steps of smaller fragments without spin. Its barriers differed from our DFT code's by a mean 0.004 eV (0.6% of their mean size), and by at most 0.03."], "outcome": "The top is a saddle that was converged on DFT's forces, with a negative curvature along its mode. DFT relaxations from its two sides gave the structures before and after it. Those could stop at 0.05 eV/Å, so either may be a shelf and no true minimum.", "top_above_the_reactants_eV": {"rev-vdW-DF2": 0.16, "r²SCAN+rVV10": 0.24, "optB88-vdW": 0.08, "RPBE": 0.14, "range": "0.16 eV, 103% of their mean size (0.16 eV without RPBE)"}, "reaction_energy_eV": {"rev-vdW-DF2": -0.56, "r²SCAN+rVV10": -0.47, "optB88-vdW": -0.67, "RPBE": -0.89, "range": "0.42 eV, 65% of their mean size (0.20 eV without RPBE)", "signs": "agree"}, "rates": {"about": "By transition-state theory, at kT/h over the highest in free energy of the top and the two sides, with no tunnelling, diffusion or count of equivalent paths. Where two fragments meet, a constant is per site, and is to be multiplied by both coverages. The adsorbate's atoms vibrate harmonically on a rigid slab, with imaginary modes and those under 50 cm⁻¹ raised to that, which understates the entropy of what is loosely bound.", "°C": [200, 300, 400], "forward": {"rev-vdW-DF2_zero_point_change_to_the_top_eV": -0.01, "rev-vdW-DF2_prefactor_over_the_top_at_300_°C_per_s": "4.9e+12", "log10_rate_constant_per_s": {"rev-vdW-DF2": [11.1, 11.4, 11.7], "r²SCAN+rVV10": [10.3, 10.7, 11.1], "optB88-vdW": [11.9, 12.1, 12.2], "RPBE": [11.3, 11.6, 11.8], "range": [1.6, 1.4, 1.1], "range_without_RPBE": [1.6, 1.4, 1.1]}}, "backward": {"rev-vdW-DF2_zero_point_change_to_the_top_eV": -0.04, "rev-vdW-DF2_prefactor_over_the_top_at_300_°C_per_s": "6.9e+11", "log10_rate_constant_per_s": {"rev-vdW-DF2": [4.6, 5.9, 6.8], "r²SCAN+rVV10": [4.7, 6.0, 6.9], "optB88-vdW": [4.2, 5.6, 6.5], "RPBE": [1.2, 3.1, 4.4], "range": [3.5, 2.9, 2.5], "range_without_RPBE": [0.5, 0.4, 0.4]}}}, "in_rev-vdW-DF2": {"apart": {"CF3C(O)2CHC(O)CF(O)O*": "O to 1 Cu; C to 1 Cu (×2); O to 2 Cu (×3); O to 3 Cu", "O*": "O to 3 Cu", "CF3C(O)2CHC(O)CFO*": "O to 3 Cu; O to 2 Cu (×2)"}, "along_the_path": {"before": {"eV_against_the_top_on_the_structures_mesh": -0.03, "parting_C12–O13_Å": 1.51, "bonded": "O to 2 Cu (×3); O to 3 Cu; O to 1 Cu"}, "top": {"eV_against_the_top_on_the_structures_mesh": 0.0, "parting_C12–O13_Å": 1.7, "bonded": "O to 2 Cu (×3); O to 3 Cu; O to 1 Cu"}, "after": {"eV_against_the_top_on_the_structures_mesh": -0.42, "parting_C12–O13_Å": 2.74, "bonded": "O to 2 Cu (×3); O to 3 Cu"}}, "at_the_top": {"bonds_to_the_slab_Å": {"O1–Cu(s)": [2.02, 2.05], "O6–Cu(s)": [1.95, 2.09], "O7–Cu(s)": [1.97, 2.05], "O13–Cu(s)": [1.93, 1.99, 2.01], "O14–Cu(s)": [1.99]}, "own_bonds_Å": {"O1–C2": 1.34, "C2–C3": 1.36, "C3–C5": 1.51, "C5–O6": 1.39, "C5–O7": 1.44, "C5–C8": 1.56, "C8–F9": 1.35, "C8–F10": 1.35, "C8–F11": 1.36, "C2–C12": 1.54, "C12–O13": 1.7, "C12–O14": 1.27, "C12–F15": 1.37}, "bader_charge_e": -2.85, "bader_charges_e": {"O1": -1.1, "C2": 0.58, "C3": -0.02, "C5": 1.0, "O6": -1.05, "O7": -1.01, "C8": 1.76, "F9": -0.63, "F10": -0.63, "F11": -0.64, "C12": 1.54, "O13": -0.95, "O14": -1.15, "F15": -0.62}, "work_function_eV": {"clean": 5.04, "with_it": 5.91}, "d_band_centre_of_the_bonded_atoms_when_clean_eV": -2.45, "largest_move_of_a_slab_atom_Å": 0.2, "wavenumbers_cm-1": "288i 47 57 63 88 117 129 152 192 202 223 250 268 290 300 355 356 386 430 449 459 481 524 528 559 579 614 646 693 717 784 791 826 868 977 1015 1082 1103 1119 1151 1207 1295 1339 1539 3109", "structure_Å": "O1 0.00 0.00 1.58; C2 -0.34 1.08 2.30; C3 -1.59 1.37 2.76; H4 -1.70 2.29 3.34; C5 -2.90 0.75 2.32; O6 -2.77 -0.44 1.61; O7 -3.56 1.77 1.55; C8 -3.82 0.46 3.54; F9 -3.29 -0.49 4.33; F10 -4.02 1.56 4.28; F11 -5.04 0.01 3.13; C12 0.78 2.14 2.38; O13 0.19 3.21 1.20; O14 1.97 1.84 2.06; F15 0.66 2.90 3.52; Cu(s) 1.31 -0.42 0.10; Cu(s) -1.33 -0.47 0.09; Cu(s) -3.89 -0.52 0.01; Cu(s) -5.08 1.77 0.17; Cu(s) -2.51 1.93 -0.11; Cu(s) 0.01 1.81 -0.19; Cu(s) -1.27 4.09 0.12; Cu(s) 1.42 4.10 0.01; Cu(s) 2.63 1.80 0.18"}}, "notes": ["Whatever has over nine atoms other than H is in a wider cell than the rest. Each energy is taken against its own cell's clean slab."], "run_times": ["a search for a fragment's poses with the learned potential PET-MAD (115 atoms): 1,360 s on 16 vCPUs (AMD EPYC).", "a search for a step's saddles with the learned potential PET-MAD (115 atoms): 592 s on 16 vCPUs (AMD EPYC).", "rev-vdW-DF2 search for a saddle and its ends in our DFT code, with the learned potential PET-MAD choosing the steps, 2 runs (115 atoms): 778 to 1,326 s each on 16 vCPUs (AMD EPYC).", "rev-vdW-DF2 relaxation of a slab in our DFT code (100 atoms): 52 s on 16 vCPUs (AMD EPYC).", "rev-vdW-DF2 single point on a slab in our DFT code, with a search for lower electronic states, 3 runs (100 to 115 atoms): 39 to 1,099 s each on 16 vCPUs (AMD EPYC, Intel Xeon).", "r²SCAN+rVV10 single point on a slab in our DFT code, with a search for lower electronic states, 2 runs (100 to 115 atoms): 264 to 295 s each on 16 vCPUs (AMD EPYC).", "optB88-vdW single point on a slab in our DFT code, with a search for lower electronic states, 2 runs (100 to 115 atoms): 194 to 244 s each on 16 vCPUs (Intel Xeon).", "RPBE single point on a slab in our DFT code, with a search for lower electronic states, 2 runs (100 to 115 atoms): 118 to 126 s each on 16 vCPUs (Intel Xeon).", "searches for saddles and their ends with a learned potential, and not DFT (115 atoms): 33 s on one shared H100.", "rev-vdW-DF2 force constants of an adsorbate by finite differences in our DFT code, 3 runs (115 atoms): 1,029 to 2,064 s each on 16 vCPUs (AMD EPYC, Intel Xeon)."]}